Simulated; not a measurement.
{"formula": "Dy4BIBr4", "space_group": "C2/m", "property": "Bader charges", "method": {"name": "r²SCAN+rVV10, with Bader's analysis of the density", "program": "our DFT code", "known_error": "In our tests on ten compounds of lanthanides with 4f in the core, our DFT code's charge on the lanthanide was 0.03 to 0.08 e higher than VASP's, and no other element's differed by more."}, "notes": ["Sites are numbered by element in the order of the structure's list, and are given only where an element's atoms differ by 0.05 e or more.", "A Bader charge is not an oxidation state: in a salt it's usually smaller, and in an alloy it also counts how the atoms share the space.", "Our own script averages the atoms' charges, and gives any maximum of the density on a bond between two like atoms of a non-metal or metalloid to those atoms.", "Electrons between the atoms, as in an electride, count as an atom's unless the density has a maximum there.", "The values leave out spin–orbit coupling.", "The remaining notes are on the crystal's structure and ground state.", "Dy is calculated as trivalent, with its 4f electrons held in the core, so their moment and levels are left out. Its PAW file is pslibrary's, regenerated with an added f projector that was set by agreement with VASP.", "The ground state's values with spin–orbit coupling are our DFT code's without it, plus the changes that VASP finds in r²SCAN, since our DFT code can't add it with our PAW files that hold 4f electrons in the core."], "values": {"mean_charges_e": {"Dy": 1.56, "B": -2.41, "I": -0.76, "Br": -0.77}, "charges_of_unlike_sites_e": {"Dy1": 1.59, "Dy2": 1.53}, "mean_basin_volumes_Å3": {"Dy": 17.6, "B": 23.1, "I": 43.5, "Br": 35.0}}, "structure": {"cell": {"a": 17.484, "b": 3.92, "c": 8.379, "beta": 104.39}, "sites": [["Dy", "4i", 0.1464, 0, 0.0753], ["Dy", "4i", 0.5018, 0, 0.2007], ["B", "2a", 0, 0, 0], ["I", "2c", 0, 0, 0.5], ["Br", "4i", 0.3288, 0, 0.1636], ["Br", "4i", 0.3276, 0, 0.6683]], "relaxed_in": "r²SCAN+rVV10", "starting_structure": "a calculated one from the Open Quantum Materials Database"}, "ground_state": {"method": "r²SCAN+rVV10", "program": "our DFT code", "energy_above_hull_meV_per_atom": 2, "magnetic_order_without_4f_moments": "none"}, "notes_on_the_results": {"notes": ["The remaining notes are on the crystal's structure and ground state.", "Dy is really divalent in salts such as its diiodide, but is held trivalent here. This crystal's salt-forming anions can't take three electrons from each Dy, so it may really hold Dy²⁺, with another gap, volume and energy, or lie above a mixture that does."]}, "run_times": {"this_property": ["Our DFT code, r²SCAN+rVV10 single point with Bader charges (10 atoms, 405 k-points): 37 s on 16 vCPUs (Intel Xeon)."]}}